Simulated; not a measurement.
{"formula": "ScIrIn2", "space_group": "Cmcm", "property": "electric field gradients and quadrupole couplings", "method": {"name": "r²SCAN", "program": "dft", "known_error": "These runs use's own PAW data, which differ from the ground state's."}, "notes": ["The gradients are for atoms at rest. Vzz is the tensor's principal value of largest size. A coupling is the size of eQVzz/h, for the isotope's tabulated quadrupole moment Q (Stone, IAEA, INDC(NDS)-0833, 2021).", "Spin–orbit coupling is left out, which can move the gradients at and beside Ir and In. In our tests it moved some heavy elements' by next to nothing, and Bi's in Bi₂Se₃ by over half."], "caution": "Some of these results are doubtful; see the notes after them.", "values": {"sites": {"Sc": {"Vzz_1e21_V_per_m2": 5.84, "asymmetry": 0.6, "isotope": "45Sc", "quadrupole_coupling_size_MHz": 31.1, "highest_NQR_line_MHz": 6.4}, "Ir": {"Vzz_1e21_V_per_m2": -13.3, "asymmetry": 0.82, "Vzz_axis": "along c", "isotope": "191Ir", "quadrupole_coupling_size_MHz": 261, "highest_NQR_line_MHz": 145}, "In": {"Vzz_1e21_V_per_m2": -10.3, "asymmetry": 0.08, "isotope": "115In", "quadrupole_coupling_size_MHz": 191, "highest_NQR_line_MHz": 31.9}}}, "structure": {"cell": {"a": 3.843, "b": 9.914, "c": 8.598}, "sites": [["Sc", "4c", 0, 0.0726, 0.25], ["Ir", "4c", 0, 0.7642, 0.25], ["In", "8f", 0, 0.36, 0.0467]], "relaxed_in": "r²SCAN", "starting_structure": "a guess, made by putting other elements into a known structure and scaling its cell"}, "ground_state": {"method": "r²SCAN", "program": "dft", "energy_above_hull_meV_per_atom": 31, "magnetic_order": "none"}, "notes_on_the_results": {"notes": ["By Löwdin's projections in the DFT code, Ir's d orbitals hold 8.22 electrons, and dxy + dx²−y² − (dxz + dyz)/2 − dz² is +0.07, with z along the axis of Vzz. These counts move charge from anions to cations, so they compare only between sites with like neighbours, and to about 0.03 electron. A positive imbalance makes Vzz more positive, but uneven p orbitals, which aren't counted, often outweigh it.", "The gradient at Ir is less sure than the known error says.", "At Sc and In, a coarser mesh of k-points may change the gradient by up to a quarter, or by 0.04 × 10²¹ V/m² where it is small.", "Where the asymmetry is near 1, Vzz's sign and axis say little."]}, "run_times": {"this_property": ["r²SCAN single point with electric field gradients (8 atoms, 2,520 k-points): 2.8 min on 4 vCPUs (Intel Xeon).", "r²SCAN single point with electric field gradients on a coarser k-mesh as a check (8 atoms, 1,176 k-points): 79 s on 4 vCPUs (Intel Xeon).", "r²SCAN single point (8 atoms, 600 k-points): 27 s on 4 vCPUs (AMD EPYC).", "Together these used 18 vCPU-minutes."]}}